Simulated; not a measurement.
{"formula": "Ba2CuZnO4", "space_group": "P4/mmm", "property": "electronic permittivity and Born charges", "method": {"name": "HSE06 perturbation theory, with the ions held, on the structure from r²SCAN, in its magnetic order", "program": "dft", "known_error": "In our tests of HSE06 on 15 magnetic insulators, beside four in which it gave no value or didn't finish, the electronic permittivity was typically 6% from the measured one, and no crystal's mean error was much over 10%, except in two compounds of Eu, whose values were 20 and 51% too high."}, "notes": ["The indices and the reflectance, at normal incidence, hold well below the gap and above the vibrations, and the polarisability is by Clausius and Mossotti's relation. A single permittivity is a mean over directions, and the single index and the reflectance follow from the mean electronic permittivity. The principal indices are listed lowest first, and the birefringence is their spread.", "Tensors have x along a and y in the plane of a and b, and a Born tensor is that of the atom at its site's listed position, with a row for each direction of the field. An element's sites are numbered in the structure's order.", "The structure's stability wasn't tested in HSE06.", "The remaining notes are on the crystal's structure and ground state.", "r²SCAN can choose the wrong magnetic order, or give one to a crystal that really has none."], "caution": "Some of these results are doubtful; see the notes after them.", "structure": {"cell": {"a": 3.884, "c": 9.271}, "sites": [["Ba", "2g", 0, 0, 0.2036], ["Cu", "1c", 0.5, 0.5, 0], ["Zn", "1d", 0.5, 0.5, 0.5], ["O", "2f", 0, 0.5, 0], ["O", "2h", 0.5, 0.5, 0.3117]], "relaxed_in": "r²SCAN", "starting_structure": "a calculated one from the Alexandria database"}, "values": {"electronic_permittivity": 3.93, "refractive_index": 1.98, "principal_refractive_indices": [1.966, 1.992, 1.992], "birefringence": 0.026, "reflectance_below_the_gap": 0.109, "electronic_polarisability_Å3_per_formula_unit": 16.5, "electronic_permittivity_tensor": [[3.97, 0, 0], [0, 3.97, 0], [0, 0, 3.86]], "born_charges_e": [{"site": "Ba", "mean": 2.65, "tensor": [[2.68, 0, 0], [0, 2.68, 0], [0, 0, 2.6]]}, {"site": "Cu", "mean": 1.94, "tensor": [[2.51, 0, 0], [0, 2.51, 0], [0, 0, 0.8]]}, {"site": "Zn", "mean": 1.12, "tensor": [[0.46, 0, 0], [0, 0.46, 0], [0, 0, 2.44]]}, {"site": "O1", "mean": -2.28, "tensor": [[-2.9, 0, 0], [0, -2.12, 0], [0, 0, -1.82]]}, {"site": "O2", "mean": -1.9, "tensor": [[-1.65, 0, 0], [0, -1.65, 0], [0, 0, -2.4]]}]}, "ground_state": {"method": "r²SCAN", "program": "dft", "energy_above_hull_meV_per_atom": 81, "magnetic_order": "antiferromagnetic"}, "notes_on_the_results": {"notes": ["Where the gap without exact exchange is narrow or closed, as it is here, HSE06's electronic permittivity can be far off.", "The remaining notes are on the crystal's structure and ground state.", "Without a U, the gap in r²SCAN of a compound with moments on an open d shell can be several times too narrow."]}, "run_times": {"this_property": ["HSE06 single point (16 atoms, 32 k-points, spin-polarised): 34 s on 16 vCPUs (Intel Xeon).", "HSE06 DFPT permittivity and Born charges with their ground state (16 atoms, 32 k-points, further k-points of its own for the field's response, spin-polarised): 3.8 min on 32 vCPUs (Intel Xeon).", "Together these used 2.2 vCPU-hours."]}}